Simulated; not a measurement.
{"formula": "ScTaB3", "space_group": "Cmcm", "property": "Bader charges", "method": {"name": "r²SCAN, with Bader's analysis of the density", "program": "our DFT code", "known_error": "In our tests on over 100 crystals, our DFT code's and VASP's mean charges of an element differed by 0.01 e in the median, and by about 0.3 e at most, in perchlorates, where our DFT code's match a calculation with all the electrons."}, "notes": ["Sites are numbered by element in the order of the structure's list, and are given only where an element's atoms differ by 0.05 e or more.", "A Bader charge is not an oxidation state: in a salt it's usually smaller, and in an alloy it also counts how the atoms share the space.", "Our own script averages the atoms' charges, and gives any maximum of the density on a bond between two like atoms of a non-metal or metalloid to those atoms.", "Electrons between the atoms, as in an electride, count as an atom's unless the density has a maximum there.", "The values leave out spin–orbit coupling."], "structure": {"cell": {"a": 3.412, "b": 19.599, "c": 3.116}, "sites": [["Sc", "4c", 0, 0.0701, 0.25], ["Ta", "4c", 0, 0.7963, 0.25], ["B", "4c", 0, 0.384, 0.25], ["B", "4c", 0, 0.4773, 0.25], ["B", "4c", 0, 0.666, 0.25]], "relaxed_in": "r²SCAN", "starting_structure": "a calculated one from the Alexandria database"}, "values": {"mean_charges_e": {"Sc": 1.57, "Ta": 1.15, "B": -0.91}, "charges_of_unlike_sites_e": {"B1": -0.85, "B2": -0.75, "B3": -1.13}, "mean_basin_volumes_Å3": {"Sc": 8.9, "Ta": 13.5, "B": 9.9}}, "ground_state": {"method": "r²SCAN", "program": "our DFT code", "energy_above_hull_meV_per_atom": 16, "magnetic_order": "none"}, "run_times": {"this_property": ["Our DFT code, r²SCAN single point with Bader charges (10 atoms, 810 k-points): 25 s on 4 vCPUs (AMD EPYC)."]}}